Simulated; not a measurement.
{"formula": "BaCO3", "space_group": "Pmmn", "property": "point defect", "of": {"defect": "Ba vacancy"}, "method": {"name": "HSE06 supercell at one k-point, with the atoms held where r²SCAN left them after a search in PBEsol, and corrected for its size", "program": "VASP 6.6.1, with our DFT code for the band gap and the permittivities, and pydefect 0.10.1 for the correction", "known_error": "This sort of defect wasn't checked systematically, but donors' levels deeper than 0.1 eV were 0.3 eV from measured ones on average, and anion vacancies' 0.5 eV; it binds localised holes less deeply than our study in r²SCAN, by up to 2 eV in the widest gaps."}, "notes": ["Charges from +2 to −2 were calculated, in a supercell of 80 atoms whose images lie 10.8 Å apart. There, at one mean-value k-point, away from Γ, VASP relaxed 35 defect structures with PBEsol, and then, with r²SCAN, the best at each charge that the defect held. A relaxation stops, often at its first step in the second functional, once it is predicted to gain under 4 meV more in the first or 8 meV in the second, and that gain is counted. One that runs out of steps may have up to 50 meV left. The size correction (after Kumagai and Oba) uses a static permittivity of 10.7 to 15.8 by axis.", "Only the nearest neighbours are listed, so longer bonds may be left out.", "The remaining notes are on the crystal's structure and ground state.", "The gap in r²SCAN is typically 20 to 30% too narrow, by our tests."], "caution": "Some of these results are doubtful; see the notes after them.", "values": {"host_band_gap_eV": 6.47, "stable_charges": [0, -2], "transition_levels": [{"charges": "0/-2", "above_valence_band_eV": 1.03, "below_conduction_band_eV": 5.45}]}, "structure": {"origin_choice": 2, "cell": {"a": 5.188, "b": 5.539, "c": 4.627}, "sites": [["Ba", "2a", 0.25, 0.25, 0.1226], ["C", "2b", 0.25, 0.75, 0.4952], ["O", "2b", 0.25, 0.75, 0.216], ["O", "4e", 0.25, 0.5486, 0.6342]], "relaxed_in": "r²SCAN", "starting_structure": "a calculated one from the Materials Cloud three-dimensional crystals database, as copied in the data set Massive Atomic Diversity"}, "ground_state": {"method": "r²SCAN", "program": "our DFT code", "energy_above_hull_meV_per_atom": 47, "magnetic_order": "none"}, "notes_on_the_results": {"notes": ["VASP then ran HSE06 on three of the defect's structures and on the perfect cell, with the atoms held. Those are the states that were stable in r²SCAN or might become so, and the hybrid hasn't tested any other charge. The valence-band top is the perfect cell's highest level, moved by r²SCAN's step from its k-point to the true top, and the gap of 6.5 eV is HSE06's by our DFT code.", "As the Fermi level rises through the gap, the defect's charge goes from 0 to −2. (0/−2) lies 1.03 eV above the valence-band top and 5.45 eV below the conduction-band bottom. It takes more than one electron at once (negative U), and there the charge −1 lies 0.25 eV higher. No positive state was found to be stable in the gap.", "Counting from the valence-band top, the study from r²SCAN's energies, in the same gap, has (0/−1) unsettled at 0.21 eV; (−1/−2) at 1.70 eV. That study's energy at a charge of −1 isn't plain r²SCAN's, whose self-interaction tends to spread a carrier. The trapped hole's energy is taken from its orbital, as calculated in the same structure without that carrier.", "At a charge of −2, its 12 nearest O (at first 2.80 to 3.04 Å away) move about 0.1 Å outwards, and its 4 nearest C (at first 3.14 to 3.26 Å away) move about 0.05 Å outwards. At a charge of 0, one O atom nearby moves 1.3 Å towards the site, and then has 1 C at 1.40 Å and 1 O at 1.49 Å, while one other O atom moves 0.7 Å.", "At a charge of 0, HSE06 leaves a force of 1.2 eV/Å, net of any in the perfect cell, on an atom, so that state might gain up to some tenths of an eV by relaxing. With self-interaction taken out, the study in r²SCAN traps a hole 1.70 eV from the valence-band top, at a charge of −1. Methods can differ by half an eV or more on such a carrier, even on one structure.", "At a charge of +2 at least one starting structure didn't settle, or rearranged the whole cell, and is left out. At a charge of 0 or above, the vacancy's holes can bond the anions around it in many ways. So further starting structures brought those anions together, or moved one towards the empty site. The most promising new structures, if any, were also relaxed in r²SCAN, and count where it finds them clearly lower. A still lower one isn't ruled out.", "HSE06 often makes so wide a gap too narrow, by a few tenths of an eV or, in the widest, by over 2 eV, so levels may lie further from one edge or both than is given, and one just inside the true gap may be missed.", "The remaining notes are on the crystal's structure and ground state.", "The crystal lies 47 meV per atom above another structure of this formula, a measured one (COD 9013804) in space group Pnma."]}, "run_times": {"this_property": ["Our DFT code, r²SCAN single point (10 atoms, 72 k-points): 6 s on 4 vCPUs (AMD EPYC).", "Our DFT code, HSE06 single point with band energies (10 atoms, 36 k-points, bands at 4 k-points): 25 s on 16 vCPUs (AMD EPYC).", "Our DFT code, r²SCAN single point with band energies (10 atoms, 192 k-points, bands at 4 k-points): 10 s on 4 vCPUs (AMD EPYC).", "Our DFT code, r²SCAN DFPT Γ-point phonons, permittivity and Born charges with their ground state (10 atoms, 72 k-points, further k-points of its own for the field's response): 20 s on 16 vCPUs (AMD EPYC).", "pydefect, finite-size charge corrections, 26 runs: 2 to 7 s each on 4 vCPUs, summing to 77 s.", "Its runs, timed or not, include those on the perfect crystal, and the semilocal search for the defect's structures."]}}